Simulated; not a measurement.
{"formula": "Co2C", "space_group": "Pnnm", "property": "surface energy and work function", "of": {"face": "(1 0 1)", "termination": "Co, with C at 0.62 Å beneath it as cut"}, "method": {"name": "r²SCAN on a slab", "program": "dft", "known_error": "In our r²SCAN tests on four faces of Fe and Ni, work functions were 0.25 to 1.0 eV too low, and Fe's mean surface energy matched measurement; other magnets' are untested."}, "notes": ["The slab was started in the crystal's magnetic order, and no other was tried at the face.", "The surface stress is rough: in our test on one face of a metal, it went from 0.8 to 1.9 N/m with the mesh and the thickness.", "The moments are sizes, for each element's outermost atoms, however deep those lie. Each is within a sphere whose radius is about 0.4 of its atom's shortest bond, so a change in that bond at the face changes the value by that alone.", "The cut breaks 44.0 Co–Co (2.47 to 2.72 Å) and 17.6 Co–C (1.89 Å) bonds per nm², for the two new faces together.", "The slab is bare and stoichiometric. A learned potential (PET-OMat) chose its cut and starting positions, from which r²SCAN relaxed it. A reconstruction may have been missed, and no other thickness was tried.", "The remaining notes are on the crystal's structure and ground state.", "r²SCAN puts the magnetic metals Cr, Fe and Co too low in energy beside many of their compounds, so one that has been made can seem unstable, most of all where that element is among its competing phases.", "r²SCAN can give a metal moments that are too large, or that the real one lacks, and can choose the wrong order."], "values": {"surface_energy_J_per_m2": 1.9, "work_function_eV": 4.71, "tensile_surface_stress_averaged_over_directions_N_per_m": 1.0, "outer_atoms_move_out_from_slab_middle_A": {"Co": -0.26}, "moment_within_spheres_of_topmost_atoms_μB": {"Co": 1.51}, "their_moment_within_spheres_in_the_crystal_μB": {"Co": 0.69}}, "structure": {"cell": {"a": 4.293, "b": 4.41, "c": 2.855}, "sites": [["Co", "4g", 0.2591, 0.3469, 0], ["C", "2a", 0, 0, 0]], "relaxed_in": "r²SCAN", "starting_structure": "a measured one from the Crystallography Open Database", "slab": {"atoms": 30, "thickness_A": 11.9, "surface_cell": {"a": 4.41, "b": 5.16, "gamma": 90.0}}}, "ground_state": {"method": "r²SCAN", "program": "dft", "energy_above_hull_meV_per_atom": 251, "magnetic_order": "antiferromagnetic"}, "run_times": {"this_property": ["The learned potential PET-OMat, first guess at the structure, which DFT may not use (6 atoms): 10 s on 4 vCPUs (Intel Xeon).", "The learned potential PET-OMat, screening and relaxations of candidate slabs, 3 runs (at most 96 atoms): from 28 s (1 face) to 2.9 min (14 faces) on 16 vCPUs (Intel Xeon), summing to 4.0 min.", "r²SCAN relaxation in a fixed cell, 3 runs (spin-polarised, cell with vacuum): from 6.0 min (18 atoms, 117 k-points, 5 steps) to 22 min (30 atoms, 63 k-points, 5 steps) on 16 vCPUs (AMD EPYC), summing to 38 min.", "r²SCAN single point, 6 runs (spin-polarised): from 98 s (6 atoms, 3,705 k-points) to 12 min (30 atoms, 143 k-points, cell with vacuum) on 16 vCPUs, summing to 31 min.", "Together these used 19 vCPU-hours.", "These runs were for 3 cuts of its faces together."]}}